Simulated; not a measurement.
{"material": "amorphous C₆₅H₂₂Si₁₃ at 2.106 g/cm³", "nominal_atomic_percent": {"C": 65.0, "H": 22.0, "Si": 13.0}, "how_its_cells_were_made": "Learned potentials (NEPs) cooled 6 melts of about 118 atoms (starting temperature 3900 to 4000 K) at 8.8 to 35 K/ps, at the stated density. Of several coolings of each, the amorphous one of lowest energy was annealed by the learned potential PET-MAD. The amorphous ones were 5 from NEP89. VASP, in r²SCAN+rVV10 without spin, then relaxed each glass's atoms at 0 K. Springs hindered gas molecules from forming while it was hot. The density is an input. So fast a quench leaves far more dangling bonds than a real film has, and the composition may really crystallise or unmix.", "remarks": ["Some of these results are doubtful; see the notes after them."], "cell": "Number 2 of 5. One cell's values scatter about the glass's.", "atoms_in_the_cell": {"C": 78, "H": 26, "Si": 16}, "structure": {"method": "A learned potential's quench, last relaxed in r²SCAN+rVV10 by our DFT code.", "cubic_cell_side_angstrom": 10.365, "positions_angstrom": {"C": [[0.64, 2.96, 7.57], [0.69, 2.15, 2.87], [3.26, 0.31, 1.65], [9.86, 0.73, 7.77], [8.18, 1.44, 5.63], [3.49, 8.43, 8.44], [9.76, 4.7, 6.28], [5.2, 3.68, 4.72], [5.93, 1.0, 4.78], [3.06, 3.55, 1.14], [2.99, 5.42, 5.19], [0.98, 4.89, 3.88], [2.71, 3.07, 4.29], [2.52, 6.79, 4.87], [3.58, 9.4, 2.43], [5.44, 3.43, 1.55], [7.89, 3.5, 1.79], [2.71, 8.64, 3.24], [1.96, 2.52, 8.0], [4.17, 5.42, 2.14], [4.23, 6.58, 3.11], [4.15, 9.46, 9.34], [9.09, 2.85, 1.71], [10.21, 4.45, 3.17], [5.27, 7.49, 2.6], [9.46, 8.62, 6.98], [1.56, 0.13, 8.97], [6.95, 1.92, 4.97], [10.2, 3.19, 2.5], [8.84, 3.75, 5.7], [2.21, 0.17, 5.5], [9.92, 2.04, 7.25], [0.95, 10.35, 3.45], [1.19, 5.44, 7.54], [9.86, 6.05, 6.05], [1.76, 0.76, 4.31], [3.08, 7.35, 3.71], [2.21, 4.4, 4.38], [1.09, 5.48, 9.03], [9.01, 5.26, 3.13], [0.46, 8.14, 2.41], [6.69, 2.83, 1.32], [4.33, 1.28, 1.25], [8.88, 6.52, 3.83], [7.83, 4.78, 2.44], [0.28, 7.88, 7.71], [4.14, 2.71, 4.58], [5.63, 6.74, 5.72], [1.47, 7.33, 5.6], [9.3, 6.89, 5.07], [0.76, 8.54, 5.06], [0.42, 4.27, 7.13], [9.55, 8.34, 5.41], [9.34, 10.13, 6.92], [6.71, 1.56, 0.76], [8.54, 9.33, 4.82], [4.94, 8.86, 2.16], [6.6, 5.48, 2.4], [3.15, 3.37, 7.55], [6.51, 3.27, 5.03], [7.42, 4.25, 5.66], [8.97, 2.39, 6.29], [5.56, 0.78, 0.76], [3.07, 4.92, 1.44], [8.61, 0.12, 5.77], [2.04, 5.89, 0.88], [2.36, 1.28, 8.49], [1.56, 9.42, 5.98], [1.77, 2.09, 3.87], [0.32, 0.79, 2.56], [0.09, 0.44, 9.11], [4.21, 2.72, 1.35], [4.59, 1.35, 4.77], [6.48, 6.91, 2.41], [1.17, 8.9, 3.54], [5.4, 4.77, 2.0], [0.66, 6.68, 6.77], [2.2, 5.97, 9.76]], "H": [[3.41, 2.95, 6.57], [6.16, 10.32, 4.96], [10.33, 1.33, 9.75], [9.88, 8.6, 2.12], [0.51, 4.67, 9.48], [5.67, 9.57, 2.59], [8.41, 7.31, 3.27], [10.0, 0.46, 1.8], [0.23, 7.13, 2.72], [6.68, 8.89, 6.94], [9.13, 3.6, 4.65], [7.29, 7.52, 2.03], [7.4, 5.21, 5.15], [8.78, 9.66, 3.8], [7.07, 4.43, 6.69], [9.91, 9.98, 9.59], [0.85, 5.92, 4.12], [1.04, 5.48, 1.09], [2.17, 3.11, 0.68], [7.62, 1.11, 0.38], [5.9, 6.36, 6.71], [2.41, 0.85, 2.04], [7.56, 8.84, 4.77], [4.96, 7.59, 5.86], [6.53, 7.09, 5.23], [9.12, 1.91, 1.18]], "Si": [[3.87, 0.37, 6.13], [4.84, 3.18, 8.39], [7.46, 6.18, 8.87], [5.52, 9.32, 0.28], [4.76, 5.51, 4.66], [0.14, 7.19, 9.45], [1.83, 8.98, 7.76], [1.55, 7.79, 0.89], [2.6, 9.7, 0.03], [7.61, 8.42, 10.02], [4.22, 0.84, 8.46], [3.69, 6.61, 8.7], [5.43, 5.2, 9.3], [2.95, 5.14, 7.05], [7.73, 8.21, 7.75], [8.76, 6.48, 0.35]]}}, "density": {"method": "It's an input.", "g_per_cm3": 2.11}, "pressure": {"method": "The static pressure at that density, in r²SCAN+rVV10 by our DFT code.", "known_error": "It was within 1.5 GPa of VASP's in 19 films. It depends on the quench, and isn't a prediction of a deposited film's stress.", "gpa": 2.5}, "thermal_conductivity": {"method": "Calculated by the harmonic theory of Allen and Feldman, in r²SCAN+rVV10 without spin, by our plane-wave PAW DFT code. That relaxed the cell's atoms again at its volume, to 0.003 eV/Å, and found its force constants by perturbation theory, at 500 eV and the k-point (¼, ¼, ¼). They were interpolated to 4×4×4 wavevectors. The long-ranged forces of the Born charges are left out in this cell, where the filled and empty levels at that k-point, which may be a defect's, lie within 0.5 eV, and the levels there are smeared by 0.05 eV. A mode's diffusivity sums its couplings to the others by the heat flux, and we gave that sum's delta function a Gaussian's standard deviation of 2.2 meV, which is four spacings of the lower half of the modes. The modes have Bose–Einstein statistics, and the structure is frozen at every temperature. Anharmonicity, the long free paths of sound waves, any electrons' heat and a film's interfaces are left out.", "known_error": "It failed its check, and can read far too low. For 17 films of silicon nitride, silicon and carbon at room temperature, it gave a median 0.7 of the measured value, and 0.4 to 1.0 for eight in ten. It told them apart no better than one constant does. Hydrogenated silicon came out at a third of the measured value, and a bulk diamond-like carbon at under a tenth. Three carbon films read 0.8 to 1.5 at room temperature, and 0.4 to 0.9 at 100 K.", "cautions": ["Some of these results are doubtful; see the notes after them."], "at_300_k_w_per_m_k": 0.987, "along_x_y_and_z_at_300_k_w_per_m_k": [1.01, 1.41, 0.546], "by_temperature_w_per_m_k": {"100 K": 0.349, "150 K": 0.556, "200 K": 0.731, "250 K": 0.873, "300 K": 0.987, "400 K": 1.15, "500 K": 1.26, "600 K": 1.33}, "notes_on_the_results": {"cautions": ["In this cell, halving or doubling the Gaussian changes the value at 100 K by 11%."]}}, "notes_on_the_results": {"remarks": ["1 of the 6 melts ended with crystallites or stacked layers, and is left out."]}, "run_times": ["r²SCAN+rVV10 relaxation, perturbation theory and Allen–Feldman sums in our DFT code (120 atoms): 513 s on 16 vCPUs (AMD EPYC)."]}